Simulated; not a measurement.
{"formula": "FeNi2Ir", "space_group": "P4/mmm", "property": "Mössbauer parameters", "of": {"nucleus": "193Ir"}, "method": {"name": "r²SCAN", "program": "dft", "known_error": "These runs use the DFT code's usual PAW data, as the ground state did."}, "notes": ["The hyperfine field rests on the calculated magnetic order, leaves out its orbital and dipolar parts, which can be as large, and isn't given as a value. It has hardly been tested at this nucleus, and may be several times off.", "Spin–orbit coupling is left out, which can move the gradients at and beside Ir. In our tests it moved some heavy elements' by next to nothing, and Bi's in Bi₂Se₃ by over half.", "The gradients are those of the magnetic state, whose order, uneven filling of the orbitals or slight distortion can give a site a gradient or an asymmetry that the structure's symmetry forbids.", "The remaining notes are on the crystal's structure and ground state.", "r²SCAN puts the magnetic metals Cr, Fe and Co too low in energy beside many of their compounds, so one that has been made can seem unstable, most of all where that element is among its competing phases.", "r²SCAN can give a metal moments that are too large, or that the real one lacks, and can choose the wrong order."], "structure": {"cell": {"a": 3.606, "c": 3.689}, "sites": [["Fe", "1a", 0, 0, 0], ["Ni", "2e", 0, 0.5, 0.5], ["Ir", "1c", 0.5, 0.5, 0]], "relaxed_in": "r²SCAN", "starting_structure": "a calculated one from the Alexandria database"}, "values": {"sites": {"Ir": {"isomer_shift_mm_per_s": 0.66, "quadrupole_splitting_mm_per_s": -0.43, "Vzz_1e21_V_per_m2": -2.79, "asymmetry": 0, "Vzz_axis": "along c", "contact_hyperfine_field_T": null}}}, "ground_state": {"method": "r²SCAN", "program": "dft", "energy_above_hull_meV_per_atom": 9, "magnetic_order": "ferromagnetic"}, "notes_on_the_results": {"notes": ["The parameters are for atoms at rest. Velocities are for the γ ray of 73 keV. The splitting has the sign of eQVzz, for the ground level's tabulated quadrupole moment Q of +751 mb (Stone, IAEA, INDC(NDS)-0833, 2021).", "At Ir the calculation gives a contact hyperfine field of −108.1 T, counted as positive along the crystal's net spin moment.", "By Löwdin's projections in the DFT code, Ir's d orbitals hold 8.19 electrons, and dxy + dx²−y² − (dxz + dyz)/2 − dz² is −0.01, with z along the axis of Vzz. These counts move charge from anions to cations, so they compare only between sites with like neighbours, and to about 0.03 electron. A positive imbalance makes Vzz more positive, but uneven p orbitals, which aren't counted, often outweigh it.", "The isomer shift is against Ir metal, from the density at the nucleus by a straight line that is fitted to the measured shifts of 7 sites. So few sites make the known error itself unsure, and five of them are complex ions, which we calculated in salts of our own choice."]}, "run_times": {"this_property": ["r²SCAN single point with electric field gradients (4 atoms, 20,328 k-points, spin-polarised): 52 s on 16 vCPUs (Intel Xeon).", "r²SCAN single point with electric field gradients on a coarser k-mesh as a check (4 atoms, 8,092 k-points, spin-polarised): 1.7 min on 4 vCPUs (Intel Xeon).", "r²SCAN single point (4 atoms, 4,212 k-points, spin-polarised): 90 s on 4 vCPUs (AMD EPYC).", "Together these used 27 vCPU-minutes."]}}